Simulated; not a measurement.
{"fragment": "CuCl", "formula": "CuCl", "covered_by": "CH3*, 10 in the cell, or 6.8 a nm²", "face": "θ-CuAl₂(001)", "about": "Part of a network of reactions for the thermal atomic layer deposition of CuAl2 on itself. The slab was cut from the crystal at rev-vdW-DF2's lattice (a = 6.044, c = 4.870 Å), and is 7.1 Å thick, with its lowest 55% of atoms held and Al outermost. In rev-vdW-DF2 it had the lowest surface energy of 29 endings of 9 low-index faces that aren't polar, each in its smallest cell, at chemical potentials midway between those of the film's equilibria with its two neighbouring solids. In rev-vdW-DF2's tests of this slab with Cl, CO and an adatom, a finer k-mesh than the energies' moved an energy of adsorption by up to 0.07 eV (5.8%), a wider cell (where the site was the same) by 0.02 eV (1.8%), and more held layers by 0.10 eV (8.0%), where the percentages are of those energies' mean size. The film is taken to be this form of the crystal, though it may grow in another, or be amorphous.", "method": "Plane-wave PAW DFT in our DFT code. rev-vdW-DF2 made the structures and vibrations, from starts that learned potentials proposed, and r²SCAN+rVV10, optB88-vdW and RPBE are single points on those structures. optB88-vdW is close kin to rev-vdW-DF2, so their agreement shows little. RPBE has no dispersion, so it binds large fragments too weakly, to the slab and to each other. A star marks what is adsorbed. Energies are electronic, with no zero-point energy unless they say so. PET-MAD ran with D3 dispersion. The slab is Al64Cu24, with its lowest 48 atoms held, in a cell of 1.46 nm² by 25 Å, with a dipole correction. Its k-mesh is 3×3 for structures and 3×3 for energies, which are extrapolated from a Gaussian smearing of 0.2 eV. Each energy had a search for lower electronic states. rev-vdW-DF2's also tested for a magnet, and the other methods have spin only where it found one. In a bond or a structure the slab's atoms are marked (s) and the layer's (l), and z is from the slab's highest atom under the layer alone. Atoms count as bonded within 1.22 times the sum of their covalent radii plus 0.1 Å, and hollows of different stacking aren't told apart. Wavenumbers are with the slab held still, so by the reduced mass the stretch of a bond to one of its atoms is too low, by up to about half where that atom is much the lighter. The layer is held still too, so the stretch of a heavy atom's bond to one of its light atoms can be several times too low. The layer's copies are spectators, and whatever the equation names is added to them. Every structure has that same count, which stay whole on the slab but are arranged anew, and its energy is taken against the layer alone, as its own search arranged it, which needn't be the lowest way. What is added can squeeze the spectators into the rest of a small cell, which can cost more than on a wide face at this coverage. Only a metal atom that is added, bare or in a complex, may bond to spectators, and not if one of its ligands is their like. Any other bond to one counts as another species, and so as another step. Whether such a layer would form, or last at a process's temperature, isn't tested here.", "the_layer_alone_in_rev-vdW-DF2": {"copies_by_their_bonds": {"C to 1 Al": 10}, "it_rebuilds_the_face": "It moves atoms of the slab by up to about 0.9 Å."}, "known_errors": ["Against 9 binding energies of H, O and small molecules on Ru, Rh and Ir, derived from measurements, the mean absolute error was 0.33 eV (29% of the mean size) in rev-vdW-DF2, 0.49 (43%) in r²SCAN+rVV10, 0.33 (29%) in optB88-vdW and 0.29 (25%) in RPBE. In rev-vdW-DF2, all of them were too strong. RPBE's error is mostly that of NH₃ and two alkanes, which it binds too weakly or not at all. In rev-vdW-DF2, 7 differences between them of over 0.2 eV (0.61 on average) were 25% off, and 100% had the right sign. So rev-vdW-DF2 missed our pass mark (0.2 eV and 25%, with differences under 50% off and 85% right in sign). Trends between faces are barely tested. No measured case had a halogen, a precursor or a large ligand, or was on Mo or a compound.", "In all 26 whole reactions that were checked against tabulated enthalpies (of metal halides, carbonyls and RuO₄), all four methods put the way from the gaseous precursor to the film too far uphill, by a mean 1.6 to 1.9 eV a molecule (47% to 57% of the mean size). Their spread doesn't show this error, and how it's shared among the steps is unknown.", "That check is of clean faces. Among spectators only two values were checked, water's binding among O on Ru and CO's barrier to burning among O on Rh (with 0.44 of a layer, against the measured 0.5), and the mean absolute error was 0.18 eV (20% of the mean size) in rev-vdW-DF2, 0.33 (37%) in r²SCAN+rVV10, 0.18 (21%) in optB88-vdW and 0.27 (30%) in RPBE. These are too few for a pass.", "A lower arrangement may exist. A fragment that is no step's reactant has seldom had such a start.", "Of 161 random states and tops on covered faces, a search twice as long from another seed found one lower by over 0.1 eV for 29 (18%), by 1.12 eV at most, and only a higher one for 25. It found one for 1 of the 2 that had none.", "In 14 random cases with no spin in the narrower cells, VASP's r²SCAN+rVV10 gave the saddles' heights over their two ends within 0.008 eV of this program's on average (1.0% of their mean size), and 0.04 eV at worst."], "search": "The learned potential PET-MAD relaxed 56 starts, and then 32 changes to the lowest. The starts brought the free molecule down onto the layer or into a hole in it, or took its poses from the clean face, so a lower form may lie behind a barrier. Some were set aside, as it broke up (4 starts); one of the slab's atoms left its site (1 start). Another learned potential relaxed the lowest again. DFT relaxed 6 of the proposed structures.", "reaction": "CuCl(g) → CuCl*", "its_energy_eV": {"covered": {"rev-vdW-DF2": -2.88, "r²SCAN+rVV10": -3.22, "optB88-vdW": -2.87, "RPBE": -1.99, "range": "1.23 eV, 45% of their mean size (0.35 eV without RPBE)", "signs": "agree"}, "clean": {"rev-vdW-DF2": -3.32, "r²SCAN+rVV10": -3.65, "optB88-vdW": -3.34, "RPBE": -2.73}}, "rise_from_the_clean_face_eV": {"rev-vdW-DF2": 0.44, "r²SCAN+rVV10": 0.43, "optB88-vdW": 0.46, "RPBE": 0.74, "range": "0.31 eV, 60% of their mean size (0.03 eV without RPBE)", "signs": "agree"}, "in_rev-vdW-DF2": {"bonded": "Cu to 4 Al and 1 Cu", "bonded_on_the_clean_face": "Cu to 4 Al and 1 Cu; Cl to 1 Al", "bonds_to_the_slab_Å": {"Cu1–Cu(s)": [2.35], "Cu1–Al(s)": [2.59, 2.6, 2.64, 2.64]}, "own_bonds_Å": {"Cu1–Cl2": 2.11}, "bader_charge_e": -0.84, "bader_charges_e": {"Cu1": -0.29, "Cl2": -0.55}, "work_function_eV": {"the_layer_alone": 4.59, "with_it": 5.08}, "wavenumbers_cm-1": "33 49 85 99 146 382", "to_the_nearest_spectators_Å": ["Cl2–H(l) 3.04", "Cl2–H(l) 3.04", "Cl2–H(l) 3.43"], "structure_Å": "Cu1 0.00 0.00 0.70; Cl2 0.00 0.00 2.82; Cu(s) 0.00 0.00 -1.64; Al(s) 0.76 2.18 -0.58; Al(s) 2.06 -0.88 -0.61; Al(s) -2.06 0.88 -0.61; Al(s) -0.76 -2.18 -0.58; H(l) 2.88 0.78 2.22; H(l) -2.88 -0.78 2.22; H(l) -1.65 2.94 2.20"}, "doubts": ["Some of these results are doubtful; see the notes after them."], "notes_on_the_results": {"doubts": ["CuCl*, with the layer, moves an atom of the slab by about 0.83 Å, so it doesn't simply lie on the face as that was cut.", "In rev-vdW-DF2 2 of 6 starts of CuCl* didn't stay as they were. The lowest of those became Cu* + Cl*, 0.27 eV below the given state, which may be short-lived.", "In rev-vdW-DF2 2 of 7 starts of CuCl* on the clean face didn't stay as they were. The lowest of those became Cu* + Cl*, 0.13 eV below the given state, which may be short-lived."]}, "run_times": ["a search for a fragment's layers with the learned potential PET-MAD (168 atoms): 4,429 s on 16 vCPUs (AMD EPYC).", "anneals by molecular dynamics, and relaxations with a learned potential, and not DFT (128 atoms): 102 s on one shared H100.", "relaxations with a learned potential, and not DFT, 2 runs (128 to 130 atoms): 1 to 2 s each on one shared H100.", "rev-vdW-DF2 relaxation of a slab in our DFT code, 5 runs (128 atoms): 74 to 178 s each on 16 vCPUs (AMD EPYC).", "rev-vdW-DF2 single point on a slab in our DFT code, with a search for lower electronic states, 5 runs (128 to 130 atoms): 90 to 1,144 s each on 16 vCPUs (AMD EPYC, Intel Xeon).", "a search for a fragment's poses with the learned potential PET-MAD (90 atoms): 260 s on 16 vCPUs (AMD EPYC).", "a search for a fragment's poses among spectators with the learned potential PET-MAD (130 atoms): 922 s on 16 vCPUs (Intel Xeon).", "rev-vdW-DF2 relaxation of a slab in our DFT code, 6 runs (130 atoms): 140 to 572 s each on 32 vCPUs (Intel Xeon).", "r²SCAN+rVV10 single point on a slab in our DFT code, with a search for lower electronic states, 3 runs (128 to 130 atoms): 355 to 405 s each on 16 vCPUs (Intel Xeon).", "optB88-vdW single point on a slab in our DFT code, with a search for lower electronic states, 3 runs (128 to 130 atoms): 42 to 59 s each on 16 vCPUs (AMD EPYC, Intel Xeon).", "RPBE single point on a slab in our DFT code, with a search for lower electronic states, 3 runs (128 to 130 atoms): 38 to 181 s each on 16 vCPUs (AMD EPYC, Intel Xeon).", "rev-vdW-DF2 force constants of an adsorbate by finite differences in our DFT code (130 atoms): 441 s on 16 vCPUs (Intel Xeon).", "rev-vdW-DF2 relaxation with a molecule's height held in our DFT code, with the learned potential PET-MAD choosing the steps (130 atoms): 484 s on 32 vCPUs (Intel Xeon)."]}